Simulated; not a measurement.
{"formula": "Mn2Ge", "space_group": "P6_3/mmc", "property": "Raman spectrum", "method": {"name": "harmonic modes at Γ, from force constants by displacements in r²SCAN", "program": "The DFT code, with our own scripts for the modes and their symmetries", "known_error": "In our tests on 8 metals, half of 23 measured Raman lines were met within 2.1%, but three were 13 to 15% off."}, "notes": ["Only a few kinds of bond are examined in naming a mode's motion, so it may also stretch others.", "The lines' areas aren't calculated.", "The magnetic order has less symmetry than the atoms, and the modes are averaged over its domains, so any splitting that it causes is left out.", "Scattering by magnons is left out.", "The k-points can move a metal's low modes far: in our tests a denser mesh raised one by half in one metal, and made a large imaginary one real in another.", "The remaining notes are on the crystal's structure and ground state.", "A real form can lie above another if it is made at high pressure or temperature. DFT can also misrank two forms, as r²SCAN puts rutile above anatase, and hcp Co above bcc.", "A non-collinear magnetic order, of which none was calculated, may be lower.", "r²SCAN can give a metal moments that are too large, or that the real one lacks, and can choose the wrong order.", "r²SCAN's large moments on Mn made several metals' volumes over 5% too large in our tests."], "caution": "Some of these results are doubtful; see the notes after them.", "values": {"lines_allowed_by_symmetry": 2, "strongest_line_cm-1": null, "strongest_line_percent_of_area": null, "strongest_line_efficiency_1e-9_per_cm_per_sr": null, "total_efficiency_1e-9_per_cm_per_sr": null, "lines": [{"frequency_cm-1": 107, "symmetry": "E2g", "kinetic_energy_and_motion": "Ge 54%, Mn 46%"}, {"frequency_cm-1": 253, "symmetry": "E2g", "kinetic_energy_and_motion": "Mn 54%, Ge 46%; stretches Mn–Ge"}], "optical_modes_by_where_symmetry_allows_them": {"Raman": "2E2g", "infrared": "2A2u + 2E1u", "neither Raman nor infrared": "2B1g + B2u + E2u"}}, "structure": {"cell": {"a": 4.326, "c": 5.338}, "sites": [["Mn", "2a", 0, 0, 0], ["Mn", "2c", "1/3", "2/3", 0.25], ["Ge", "2d", "1/3", "2/3", 0.75]], "relaxed_in": "r²SCAN", "starting_structure": "a calculated one from the Materials Project"}, "ground_state": {"method": "r²SCAN", "program": "dft", "energy_above_hull_meV_per_atom": 29, "magnetic_order": "antiferromagnetic"}, "notes_on_the_results": {"notes": ["In r²SCAN the crystal has no gap, so any laser would be in resonance.", "A separate calculation of its harmonic spectrum, by frozen waves, found no imaginary mode at its own wavevectors.", "The remaining notes are on the crystal's structure and ground state.", "Another structure of this formula, one built by analogy with a form of Ni₂Ge, in space group Pnma, lies 15 meV per atom below the crystal.", "In its magnetic order, a distortion strains the crystal by up to 0.6% and shifts atoms by up to 0.03 Å, which is averaged out in the structure that is given."]}, "run_times": {"this_property": ["r²SCAN finite-difference Γ-point phonons with their ground state (12 atoms, 504 k-points, spin-polarised): 35 min on 16 vCPUs (AMD EPYC)."]}}